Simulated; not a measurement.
{"formula": "Ge3SeS2", "space_group": "P2_1/m", "property": "point defect", "of": {"defect": "Se on Ge's site", "site": ["Ge", "2e", 0.3393, 0.25, 0.8312]}, "method": {"name": "DD-RSH-CAM supercell at one k-point, with the atoms held where r²SCAN+rVV10 left them after a search in PBEsol, and corrected for its size", "program": "VASP 6.6.1, with our DFT code for the band gap and the permittivities, and pydefect 0.10.1 for the correction"}, "notes": ["Charges from +2 to −2 were calculated, in a supercell of 72 atoms whose images lie 11.6 Å apart. There, at one mean-value k-point, away from Γ, VASP relaxed 20 defect structures with PBEsol, and then, with r²SCAN+rVV10, the best at each charge that the defect held. A relaxation stops, often at its first step in the second functional, once it is predicted to gain under 4 meV more in the first or 8 meV in the second, and that gain is counted. One that runs out of steps may have up to 50 meV left. The size correction (after Kumagai and Oba) uses a static permittivity of 18 to 32 by axis. Of three sites it is on the one that is lowest at a charge of +2, by 0.05 and 0.22 eV in PBEsol. Its other charges were started only there, and on another site its levels may differ.", "Only the nearest neighbours are listed, so longer bonds may be left out."], "caution": "Some of these results are doubtful; see the notes after them.", "structure": {"cell": {"a": 5.785, "b": 3.664, "c": 12.435, "beta": 98.87}, "sites": [["Ge", "2e", 0.1215, 0.25, 0.1519], ["Ge", "2e", 0.255, 0.25, 0.4931], ["Ge", "2e", 0.3393, 0.25, 0.8312], ["Se", "2e", 0.5227, 0.25, 0.2841], ["S", "2e", 0.7333, 0.25, 0.9491], ["S", "2e", 0.9478, 0.25, 0.6117]], "relaxed_in": "r²SCAN+rVV10", "starting_structure": "a calculated one from the Alexandria database"}, "values": {"host_band_gap_eV": 0.85, "stable_charges": [0, -2], "further_charges_may_be_stable": true, "transition_levels": [{"charges": "0/-2", "above_valence_band_eV": 0.29, "below_conduction_band_eV": 0.56}]}, "ground_state": {"method": "r²SCAN+rVV10", "program": "our DFT code", "energy_above_hull_meV_per_atom": 64, "magnetic_order": "none"}, "notes_on_the_results": {"notes": ["VASP then ran DD-RSH-CAM on three of the defect's structures and on the perfect cell, with the atoms held. Those are the states that were stable in r²SCAN or might become so, and the hybrid hasn't tested any other charge. The valence-band top is the perfect cell's highest level, moved by r²SCAN's step from its k-point to the true top, and the gap of 0.8 eV is DD-RSH-CAM's by our DFT code. DD-RSH-CAM's share of exact exchange falls from 100% at short range to 8% at long range, which is the inverse of the crystal's electronic permittivity, and is half way between at 0.4 Å.", "As the Fermi level rises through the gap, the defect's charge goes from 0 to −2. (0/−2) lies 0.29 eV above the valence-band top and 0.56 eV below the conduction-band bottom. It takes more than one electron at once (negative U), and there the charge −1 lies 0.15 eV higher. No positive state was found to be stable in the gap.", "Counting from the valence-band top, the study from r²SCAN+rVV10's energies, in HSE06's gap of 0.9 eV, has (0/−2) at 0.24 eV. That puts (0/−2) 0.65 eV below HSE06's conduction-band bottom.", "At a charge of 0, it has 2 Se at 2.40 Å, where Ge had 1 S at 2.51 Å and 2 Se at 2.53 Å (of which 1 S is now 3.28 Å away), and lies 0.4 Å off the site. At a charge of −2, it has 1 Se at 2.39 Å and 1 Ge at 2.52 Å, where Ge had 1 S at 2.51 Å and 2 Se at 2.53 Å (of which 1 Se is now 3.19 Å away and 1 S is now 3.27 Å away), and lies 0.6 Å off the site.", "The study in r²SCAN has this doubt. By a count of its electrons it could be a donor, but no run at a positive charge gave a state that is counted. r²SCAN's valence band lies above HSE06's, and may cover a donor level. So any level near that band may be wrong, and a positive charge may be stable.", "The remaining notes are on the crystal's structure and ground state.", "At its size, the gap in r²SCAN+rVV10 is typically 20 to 40% too narrow, by our tests, and can be under half the real one."], "on_the_method": {"known_error": "This sort of defect wasn't checked systematically, but donors' levels deeper than 0.1 eV were 0.4 eV from measured ones on average, and anion vacancies' 0.2 eV."}}, "run_times": {"this_property": ["Our DFT code, r²SCAN DFPT permittivity and Born charges with their ground state (12 atoms, 100 k-points, further k-points of its own for the field's response): 72 s on 16 vCPUs (AMD EPYC).", "Our DFT code, RPA@r²SCAN dielectric matrix at one q-point with its ground state (12 atoms, 4 k-points, 1,087 empty bands, 150 eV screening cutoff): 25 s on 16 vCPUs (AMD EPYC).", "Our DFT code, DD-RSH-CAM single point (12 atoms, 70 k-points): 2.9 min on 16 vCPUs (Intel Xeon).", "Our DFT code, DD-RSH-CAM's screened stand-in single point with band energies (12 atoms, 70 k-points, bands at 6 k-points): 3.8 min on 16 vCPUs (Intel Xeon).", "Our DFT code, r²SCAN single point, 2 runs (12 atoms): 9 s (40 k-points) and 20 s (144 k-points) on 4 vCPUs (AMD EPYC).", "Our DFT code, r²SCAN single point with band energies (12 atoms, 100 k-points, bands at 148 k-points): 15 s on 16 vCPUs (AMD EPYC).", "Our DFT code, r²SCAN single point with band energies, 2 runs (12 atoms, 100 k-points): 17 s (bands at 22 k-points) and 17 s (bands at 30 k-points) on 4 vCPUs (AMD EPYC).", "Our DFT code, HSE06 single point with band energies (12 atoms, 70 k-points, bands at 6 k-points): 3.4 min on 16 vCPUs (AMD EPYC).", "Our DFT code, r²SCAN single point with band energies (12 atoms, 70 k-points, bands at 4 k-points): 19 s on 4 vCPUs (AMD EPYC).", "Our DFT code, r²SCAN DFPT Γ-point phonons, permittivity and Born charges with their ground state (12 atoms, 100 k-points, further k-points of its own for the field's response): 1.7 min on 16 vCPUs (AMD EPYC).", "pydefect, finite-size charge corrections, 19 runs: 2 to 4 s each on 4 vCPUs, summing to 48 s.", "Its runs, timed or not, include those on the perfect crystal, and the semilocal search for the defect's structures."]}}